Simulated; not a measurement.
{"formula": "Y4TeSe3", "space_group": "P6_3/mmc", "property": "plasma frequency and Fermi velocity", "method": {"name": "r²SCAN+rVV10", "program": "The DFT code and BoltzTraP2 26.3.1", "known_error": "In our tests on 28 metals, its plasma frequencies missed the measured ones by 13% in the median and were mostly too high, most of all in the magnets Fe and FeSn, at 1.7 and 2.6 times the measured."}, "notes": ["BoltzTraP2 interpolated the bands from 768 irreducible k-points. The sums over the Fermi surface are at 300 K, without spin–orbit coupling. The plasma frequency is Drude's, unscreened. All electrons are taken to have one mean free path λ, which isn't calculated. Correlations that make electrons heavier are left out."], "values": {"plasma_frequency_eV": 2.7, "rms_fermi_velocity_1e5_m_per_s": 4.28, "resistivity_times_mean_free_path_1e-16_ohm_m2": 31.5, "lowest_plasma_frequency_eV": 2.01, "highest_plasma_frequency_eV": 2.99, "resistivity_times_mean_free_path_along_best_axis_1e-16_ohm_m2": 26.8, "resistivity_times_mean_free_path_along_worst_axis_1e-16_ohm_m2": 48.5}, "structure": {"cell": {"a": 4.087, "c": 27.548}, "sites": [["Y", "4e", 0, 0, 0.1767], ["Y", "4f", "1/3", "2/3", 0.0631], ["Te", "2c", "1/3", "2/3", 0.25], ["Se", "2a", 0, 0, 0], ["Se", "4f", "1/3", "2/3", 0.6196]], "relaxed_in": "r²SCAN+rVV10", "starting_structure": "a calculated one from the Alexandria database"}, "ground_state": {"method": "r²SCAN+rVV10", "program": "dft", "energy_above_hull_meV_per_atom": 5, "magnetic_order": "none"}, "notes_on_the_results": {"notes": ["The plasma frequency is 2.99 eV in the ab plane and 2.01 along c, with a root mean square of 2.70. On their own k-mesh, these sums have 0.38 states per eV and atom at the Fermi level.", "The resistivity times λ is 26.8 × 10⁻¹⁶ Ω m² in the ab plane and 48.5 along c, with a harmonic mean of 31.5."]}, "run_times": {"this_property": ["r²SCAN+rVV10 single point with band energies, 9 runs (16 atoms, 200 k-points): from 14 s (bands at 38 k-points) to 78 s (bands at 768 k-points) on 16 vCPUs (AMD EPYC), summing to 6.2 min.", "BoltzTraP2, band interpolation and Boltzmann transport, 5 runs (16 atoms, 13 bands): from 4 s (38 irreducible k-points) to 10 s (768 irreducible k-points) on 4 vCPUs (Intel Xeon), summing to 26 s.", "Together these used 1.7 vCPU-hours."]}}